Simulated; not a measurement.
{"formula": "SrCu2GeSe4", "space_group": "Ama2", "property": "point defect", "of": {"defect": "Se vacancy", "site": ["Se", "4b", 0.25, 0.3934, 0.2587]}, "method": {"name": "r²SCAN supercell at one k-point, searched from several starting structures in PBEsol, corrected for its size, and set against HSE06's band edges", "program": "VASP 6.6.1, with our DFT code for the band edges and the permittivity, and pydefect 0.10.1 for the correction", "known_error": "Seven anion vacancies' levels were 0.6 eV from measured ones on average; formation energies were 0.5 eV off for Schottky and Frenkel pairs, nearly all in halides, and a like calculation of neutral oxygen vacancies was 0.8 eV off."}, "notes": ["The remaining notes are on the crystal's structure and ground state.", "r²SCAN puts Cu's and Ag's filled d levels too high, so such a compound's gap is typically 0.6 to 1.1 eV too narrow, and can close."], "caution": "Some of these results are doubtful; see the notes after them.", "values": {"host_band_gap_eV": 1.7, "stable_charges": [0], "further_charges_may_be_stable": true, "transition_levels": [], "formation_energy_with_fermi_level_at_valence_band_top_eV": {"0": 1.24}, "formation_energy_with_fermi_level_in_mid_gap_eV": 1.24, "growth_for_these_energies": {"favours_the_defect": "most", "chemical_potentials_from_elements_at_0_K_eV": {"Se": -0.55}, "in_equilibrium_with": ["the phases into which the crystal would decompose, in its place", "elemental Ge", "solid SrSe from the Materials Project", "solid Sr₂Ge₂Se₅ from the Materials Project"]}}, "structure": {"cell": {"a": 10.763, "b": 10.816, "c": 6.57}, "sites": [["Sr", "4a", 0, 0, 0], ["Cu", "8c", 0.1301, 0.2189, 0.4054], ["Ge", "4b", 0.25, 0.3536, 0.903], ["Se", "4b", 0.25, 0.0522, 0.2451], ["Se", "4b", 0.25, 0.3934, 0.2587], ["Se", "8c", 0.0765, 0.2471, 0.7589]], "relaxed_in": "r²SCAN", "starting_structure": "a calculated one from the Materials Project"}, "ground_state": {"method": "r²SCAN", "program": "our DFT code", "energy_above_hull_meV_per_atom": 12, "magnetic_order": "none"}, "notes_on_the_results": {"notes": ["Charges from +2 to 0 were calculated, in a supercell of 48 atoms whose images lie 10.8 Å apart. There, at one mean-value k-point, away from Γ, VASP relaxed seven defect structures with PBEsol, and then, with r²SCAN, the best at each charge that the defect held. A relaxation stops, often at its first step in the second functional, once it is predicted to gain under 4 meV more in the first or 8 meV in the second, and that gain is counted. One that runs out of steps may have up to 50 meV left. The size correction (after Kumagai and Oba) uses a static permittivity of 11.5 to 12.7 by axis. Of three sites it is on the one that is lowest at a charge of +2, by 0.31 and 0.39 eV in PBEsol. Its other charges were started only there, and on another site its levels may differ.", "Aligned by the mean electrostatic potential, HSE06's valence-band top lies 0.62 eV below r²SCAN's, and its conduction-band bottom 0.15 eV above r²SCAN's, whose gap is 0.92 eV with the supercell's settings. Unless it is said below, a deep level stays put while those edges move, so its depth changes by that edge's shift.", "The defect seems to be neutral at every Fermi level, with no level in the gap.", "At a charge of 0, its nearest Ge (at first 2.38 Å away) moves about 0.4 Å inwards, and its 2 nearest Cu (at first 2.48 Å away) move about 0.35 Å outwards.", "These energies put the crystal 12 meV per atom above its competing phases of other formulas, which is within the functional's error, so it is taken as level with them, which narrows the chemical potentials' range or fixes them.", "No run was made at a negative charge, since the search stops where PBEsol shows no level of the defect's own for more electrons, so such a state isn't ruled out.", "A separate search, for the crystal's doping limits, found this defect lower, with a formation energy at the valence-band top of 4.34 eV at a charge of −2, though perhaps on another site. So a stable charge or a level may be missing or wrong here."]}, "run_times": {"this_property": ["Our DFT code, r²SCAN single point (16 atoms, 32 k-points): 11 s on 4 vCPUs (Intel Xeon 6975P-C).", "Our DFT code, HSE06 single point with band energies (16 atoms, 63 k-points, bands at 3 k-points): 6.8 min on 16 vCPUs (Intel Xeon).", "Our DFT code, r²SCAN single point with band energies (16 atoms, 63 k-points, bands at 4 k-points): 29 s on 4 vCPUs (Intel Xeon).", "Our DFT code, r²SCAN DFPT Γ-point phonons, permittivity and Born charges with their ground state (16 atoms, 75 k-points, 320-point k-mesh for the density and further k-points of its own for the field's response): 8.2 min on 16 vCPUs (AMD EPYC).", "pydefect, finite-size charge corrections, 5 runs: 2 to 4 s each on 4 vCPUs (Intel Xeon), summing to 13 s.", "Its runs, timed or not, include those on the perfect crystal, and any on an element, but not those behind its hull of competing phases."]}}